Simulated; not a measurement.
{"property": "formation energy and charge levels of a defect in a 2D semiconductor or insulator", "host": "monolayer WS₂ (2H)", "formula": "WS2", "defect": "Te on a site of S beside Te on a site of S in the same plane of atoms", "symbol": "Te_S–Te_S", "series": ["Atoms on a site of S, beside another of the same in the same plane of atoms, in monolayer WS₂, with what is put in changing", "Monolayers with Te on the site of an anion beside Te on the site of an anion in the same plane of atoms, with the host changing"], "method": "Plane-wave PAW DFT in our DFT code, on a free-standing monolayer that repeats only in its plane, with no symmetry and no vibrations. r²SCAN+rVV10 made 69 rough relaxations in a cell of 48 sites at one k-point, from different sites, remade bonds, random moves and net spins, and from the lowest neutral shapes among 120 relaxations in a learned potential. The search had no starts from the learned potential PET-MAD. In 3,051 other cases its starts gave a neutral form over 0.1 eV (4% of a typical gap) below the other first starts' in 1.0%, and such a form of another defect in 2.4%. That test covered only neutral states. r²SCAN+rVV10 relaxed the lowest few at each charge in the main cell of 108 sites at Γ, and HSE06, which has no dispersion here, relaxed the lowest few of those, and each charge's shape at the next. r²SCAN+rVV10 also tried HSE06's lowest. rev-vdW-DF2 relaxed only r²SCAN+rVV10's lowest, or failing that HSE06's. Each of these three functionals has its own lattice, which is held. Forces were brought under 0.025 eV/Å. The charges from −2 to +2 were tried. The screened hybrid is a single point on HSE06's structure. It is r²SCAN with a share of exact exchange that follows the sheet's calculated screening, from 7% at short range to 100% at long range. Spin–orbit coupling is only in the values that name it, which are single points with any moment along the normal. Each listed charge's lowest state in the main cell was tested by our DFT code's search for lower electronic states. A charged cell is corrected to a lone defect by our own form of the dielectric-slab correction (after Komsa and others, Phys. Rev. X 4, 031044), with r²SCAN+rVV10's static polarisabilities and the far atoms' potentials.", "lab_check_and_known_error": "This kind missed its lab check for levels, sites and ionisation energies, and passed it for the type of doping. The levels were measured by tunnelling in Mo and W dichalcogenides on substrates, while these sheets are free, and are themselves uncertain by 0.1 to 0.35 eV. With spin–orbit shifts added, HSE06's one-electron levels missed 21 measured depths by 0.30 eV on average (14% of the gap, against a mark of 10%), mostly by being shallower, and ordered 87% of clearly different pairs rightly. Its charge transition levels missed 12 by 0.29 eV (15%), the screened hybrid's by 0.27 (14%), and both ordered only 55% rightly. HSE06 had the measured type of doping in 24 of 26 cases, and the site, shape or spin in 10 of 14, some of them measured on thicker crystals, and two hosts' ionisation energies missed by 3% on average. Before doubtful measurements were set aside those were 25 of 29, 10 of 15 and, for three hosts, 6%. No formation energy was checked against a measurement. In r²SCAN+rVV10, and mostly in Mo and W dichalcogenides, a cell about twice as large moved formation energies and levels by 0.02 eV on average (under 1% of the mean energy or gap), though a shallow carrier's can move by 0.2. In that functional VASP repeated 49 formation energies to 0.02 eV on average (0.7% of their mean size), and 99 levels to under 0.01 eV (0.3% of the gap). In 59 cases from across this kind, a search with three times the starts found an HSE06 state that was over 0.1 eV lower (4% of a typical gap) at 10 of 195 charges, by up to 0.85 eV, though at none in a Mo or W dichalcogenide.", "definitions": "A defect counts as named while its guests stay near their sites and no other atom leaves its own by most of a bond. Other defects of the same atoms, such as swaps, weren't searched in full. Charge transition levels are thermodynamic, between the lowest shapes and spins found at each charge, and include the weakly screened energy of charging a sheet in vacuum. Of the band gaps, only the screened hybrid's and G₀W₀'s have that energy too, so a level just beyond another method's edge (a negative depth) can be inside a free sheet's gap. The screened hybrid's depths can be a few tenths of an eV too large, as its gap is mostly wider than G₀W₀'s and lacks spin–orbit coupling. A substrate or a dielectric would narrow the gap, and make donors and acceptors shallower. A carrier spreads over the cell if its mean weight on the outer half of the atoms is over 60% of that on all. A charge that is only such a carrier isn't counted, and a method that doesn't hold a charge has no value for its levels. A defect that is positive at mid-gap acts as a donor, and one that is negative as an acceptor, while a neutral one may still be a deep trap. There two charges are given where a level lies within 0.1 eV, and a neutral defect's spread carrier counts as given up. The screening length is 2π times the in-plane polarisability. One-electron levels are Kohn–Sham eigenvalues above that method's valence band, aligned by the far atoms with no charge correction. They're among the ten bands on either side of the last filled one, less those that spread over the cell. Without spin or spin–orbit coupling each holds two electrons. HSE06's solid reservoirs have r²SCAN+rVV10's cells, which are scaled to its own minimum unless they hold layers, chains or molecules. In a limit that is rich in one of the host's elements, the monolayer sets the other's, and no further compound is considered. A method in which the monolayer is unstable against its elements has no such limits. Heights count from the bent sheet, and nearest atoms are in Å from the defect's middle, with z along the normal. Moments are Hirshfeld's. A small v is a vacancy.", "notes": ["At the charge +2, r²SCAN+rVV10 didn't hold a further hole at the defect.", "At the charge +1, HSE06 didn't hold a further hole at the defect.", "At the charge -1, r²SCAN+rVV10 didn't hold a further electron at the defect.", "At the charge -2, r²SCAN+rVV10 didn't hold a further electron at the defect."], "host_values": {"lattice_constants_Å": {"HSE06": [3.159], "r²SCAN+rVV10": [3.17], "rev-vdW-DF2": [3.173]}, "bonds_in_HSE06_Å": {"W–S": [2.4]}, "band_gap_eV": {"HSE06": 2.36, "screened hybrid": 2.93, "r²SCAN+rVV10": 1.97, "rev-vdW-DF2": 1.86, "r²SCAN+rVV10 with spin–orbit coupling": 1.71, "G₀W₀ from r²SCAN, on HSE06's structure": 2.7}, "valence_band_from_the_vacuum_eV": {"HSE06": -6.11, "screened hybrid": -6.43, "r²SCAN+rVV10": -5.95, "rev-vdW-DF2": -5.93, "r²SCAN+rVV10 with spin–orbit coupling": -5.72}, "static_screening_length_in_r²SCAN+rVV10_Å": 37.7, "formation_energy_eV_per_formula_unit": {"HSE06": -2.74, "r²SCAN+rVV10": -2.55, "rev-vdW-DF2": -2.49}}, "formation_energy_when_neutral_eV": {"from solid Te (P3_121) and α-S": {"HSE06": 2.6, "r²SCAN+rVV10": 2.79, "rev-vdW-DF2": 2.73}, "on the two limits": "They are lower bounds, since a guest's own compounds with the host's elements may form first, which can raise them by several eV.", "W-rich, with Te from solid Te (P3_121)": {"HSE06": -0.14, "r²SCAN+rVV10": 0.24, "rev-vdW-DF2": 0.24}, "S-rich, with Te from solid Te (P3_121)": {"HSE06": 2.6, "r²SCAN+rVV10": 2.79, "rev-vdW-DF2": 2.73}}, "energy_to_part_it_into_its_two_neutral_defects_eV": {"HSE06": -0.04, "r²SCAN+rVV10": -0.04, "rev-vdW-DF2": -0.05}, "charge_with_the_Fermi_level_at_mid_gap": {"HSE06": "0", "screened hybrid": "0", "r²SCAN+rVV10": "0", "rev-vdW-DF2": "0"}, "charges_stable_within_the_gap": {"HSE06": [0], "screened hybrid": [0]}, "charge_transition_levels": [], "agreement_of_the_methods": "HSE06, r²SCAN+rVV10 and rev-vdW-DF2 agree on the sign of the formation energy from the elements, and span 0.19 eV, or 7% of the largest. HSE06, screened hybrid, r²SCAN+rVV10 and rev-vdW-DF2 agree on its charge at mid-gap.", "states": [{"charge": 0, "method": "HSE06", "net_spin_μB": 0, "structure": "One Te lies 0.45 Å outwards and 0.08 Å sideways from a site of S, with 3 W at 2.71 Å. One Te lies 0.45 Å outwards and 0.08 Å sideways from a site of S, with 3 W at 2.71 Å. The two sites are 3.16 Å apart, in one plane of atoms. The Te and the other Te are 3.32 Å apart.", "Bader_charges_e": ["Te -0.20", "Te -0.20"], "one_electron_levels_in_the_gap_eV": {"HSE06": [], "r²SCAN+rVV10 with spin–orbit coupling": []}, "nearest_atoms": ["Te 0.83 -1.44 2.11", "Te -0.83 1.44 2.11", "W -0.83 -0.48 0.19", "W 2.41 -0.44 0.14", "W 0.82 2.31 0.14", "W 0.79 -3.25 0.11", "W -2.42 2.31 0.11", "S 0.78 -1.36 -1.35", "S -0.79 1.36 -1.35", "S -2.41 4.17 1.61", "S 2.41 -4.17 1.62", "S 4.03 -1.39 1.63", "S 0.81 4.18 1.63", "S -0.82 -4.17 1.62", "S -4.03 1.38 1.62", "S 2.44 1.41 1.66", "S -2.45 -1.42 1.66"]}], "run_times": ["r²SCAN+rVV10 single point in our DFT code (48 atoms): 13 s on 4 vCPUs (AMD EPYC).", "r²SCAN+rVV10 rough relaxations of the search, up to eight in turn, in our DFT code, 15 runs (48 atoms): 65 to 1,068 s each on 4 vCPUs (AMD EPYC 9755).", "relaxations with a learned potential, and not DFT (48 atoms): 4 s on one shared H100.", "r²SCAN+rVV10 single point in our DFT code, 3 runs (108 atoms): 21 to 60 s each on 16 vCPUs (AMD EPYC, AMD EPYC 9755).", "r²SCAN+rVV10 relaxation in our DFT code, 8 runs (108 atoms): 72 to 243 s each on 16 vCPUs (AMD EPYC 9755, Intel Xeon 6975P-C).", "HSE06 single point in our DFT code (108 atoms): 15 s on one H200.", "HSE06 relaxation in our DFT code, 2 runs (108 atoms): 11 to 16 s each on one H100.", "HSE06 search for a lower electronic state in our DFT code (108 atoms): 39 s on one H100.", "r²SCAN+rVV10 search for a lower electronic state in our DFT code (108 atoms): 464 s on 16 vCPUs (AMD EPYC 9755).", "screened hybrid single point in our DFT code (108 atoms): 20 s on one H200.", "screened hybrid single point with a search for a lower electronic state in our DFT code (108 atoms): 37 s on one H100.", "rev-vdW-DF2 single point in our DFT code (108 atoms): 19 s on 16 vCPUs (AMD EPYC).", "rev-vdW-DF2 relaxation with a search for a lower electronic state in our DFT code (108 atoms): 84 s on 16 vCPUs (AMD EPYC 9755).", "r²SCAN+rVV10 spin–orbit single point in our DFT code (108 atoms): 9 s on one H200.", "r²SCAN+rVV10 spin–orbit single point with a search for a lower electronic state in our DFT code (108 atoms): 18 s on one H100."]}